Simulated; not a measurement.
{"formula": "CsKBiF6", "space_group": "P-31c", "property": "effective masses", "method": {"name": "r²SCAN without spin–orbit coupling or phonons, as the bare bands' conductivity masses, averaged over each edge's carriers at 300 K", "program": "The DFT code and BoltzTraP2 26.3.1"}, "notes": ["A carrier's mass is the harmonic mean over directions.", "The distance to the next band is the least at one k-point, among the states within 0.1 eV of the edge.", "The masses are averaged over magnetic domains.", "The moments are held in their order, which a real crystal may have lost at 300 K. Another order, even of nearly the same energy, can halve or double a heavy mass.", "Values are capped at 50 mₑ. A heavier mass is only rough, and the interpolation's noise can make it far too light.", "The remaining notes are on the crystal's structure and ground state.", "r²SCAN can choose the wrong magnetic order, or give one to a crystal that really has none."], "caution": "Some of these results are doubtful; see the notes after them.", "structure": {"cell": {"a": 6.599, "c": 11.608}, "sites": [["Cs", "2b", 0, 0, 0], ["K", "2c", "1/3", "2/3", 0.25], ["Bi", "2d", "2/3", "1/3", 0.25], ["F", "12i", 0.0575, 0.4032, 0.6479]], "relaxed_in": "r²SCAN", "starting_structure": "a calculated one from the Alexandria database"}, "values": {"electron_mass_mₑ": 35, "electron_masses_by_direction_mₑ": {"in the ab plane": 33, "along c": 38}, "electron_density_of_states_mass_mₑ": 12, "effective_density_of_conduction_states_at_300_K_per_cm3": 1e+21, "distance_to_the_next_conduction_band_of_its_spin_eV": 0.0, "hole_mass_mₑ": "over 50", "hole_masses_by_direction_mₑ": {"in the ab plane": "over 50", "along c": "over 50"}, "hole_density_of_states_mass_mₑ": 21, "effective_density_of_valence_states_at_300_K_per_cm3": 2.4e+21, "distance_to_the_next_valence_band_of_its_spin_eV": 0.0}, "ground_state": {"method": "r²SCAN", "program": "dft", "energy_above_hull_meV_per_atom": 76, "magnetic_order": "antiferromagnetic"}, "notes_on_the_results": {"notes": ["Holes: 55 mₑ in the ab plane and 91 along c, with a harmonic mean of 63. Their density-of-states mass, with all bands and valleys, is 21.1 mₑ. Two bands of one spin meet at the edge, to within 5 meV.", "The gap of these bands, 0.68 eV, is well under HSE06's, 1.58, so their edges may be other states than the real ones, or have other shapes.", "The magnetic cell is twice as large as the crystal's primitive cell. That folds the bands, so the next band can be the same one, brought from another wavevector.", "A check of the slopes at some points suggests that the interpolation makes the electrons about 8% too light.", "The remaining notes are on the crystal's structure and ground state.", "Each spin is spread over several atoms or lies between them. The spin density's absolute value adds up to 1.11 μB per formula unit, and the moments within atomic spheres, without their signs, to 0.87. The state that counts as parallel spins has a net moment of 1.00 μB per formula unit.", "The ground state's band edges weren't searched for again with spin–orbit coupling, so its gap with that may be too wide.", "Where a spin is spread over several atoms, as here, the gap in r²SCAN was typically about half of HSE06's in our tests.", "By the formula's charges, its Bi has a partly filled s shell, so in the real crystal those ions may split into two valences, and have no moments. In our tests the lowest forms of BaBiO₃, SrBiO₃ and BiO₂ had two Bi sites and no moments."], "on_the_method": {"known_error": "We have no test on magnets or on bands as narrow as its electrons' and holes', whose masses depend strongly on the functional, and whose real carriers often hop as small polarons."}}, "run_times": {"this_property": ["r²SCAN single point with band energies, 4 runs (36 atoms, 72 k-points, spin-polarised): from 2.5 min (bands at 93 k-points) to 6.9 min (bands at 320 k-points) on 16 vCPUs (Intel Xeon), summing to 18 min.", "r²SCAN single point with band energies (36 atoms, 72 k-points, bands at 1 k-point, spin-polarised): 2.8 min on 4 vCPUs (Intel Xeon).", "BoltzTraP2, band interpolation and Boltzmann transport (36 atoms, 8 bands, 75 irreducible k-points): 4 s on 4 vCPUs (AMD EPYC).", "Together these used 5.1 vCPU-hours."]}}